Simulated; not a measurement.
{"formula": "Rb2CeAg2S4", "space_group": "C2/m", "property": "Bader charges", "method": {"name": "r²SCAN+rVV10, with Bader's analysis of the density", "program": "our DFT code", "known_error": "In our tests on over 100 crystals, our DFT code's and VASP's mean charges of an element differed by 0.01 e in the median, and by about 0.3 e at most, in perchlorates, where our DFT code's match a calculation with all the electrons."}, "notes": ["Sites are numbered by element in the order of the structure's list, and are given only where an element's atoms differ by 0.05 e or more.", "A Bader charge is not an oxidation state: in a salt it's usually smaller, and in an alloy it also counts how the atoms share the space.", "Our own script averages the atoms' charges, and gives any maximum of the density on a bond between two like atoms of a non-metal or metalloid to those atoms.", "The remaining notes are on the crystal's structure and ground state.", "r²SCAN leaves the 4f electron of trivalent Ce at the Fermi level, which can make an insulator a metal. A partly filled 4f shell has several states in r²SCAN, and a calculation can end in one that is up to 0.1 eV per atom above the lowest.", "r²SCAN+rVV10 puts Cu's and Ag's filled d levels too high, so such a compound's gap is typically 0.6 to 1.1 eV too narrow, and can close."], "caution": "The crystal's structure or ground state is in some doubt; see the notes after the results.", "structure": {"cell": {"a": 14.985, "b": 4.14, "c": 7.806, "beta": 109.79}, "sites": [["Rb", "4i", 0.1352, 0, 0.5662], ["Ag", "4i", 0.3201, 0, 0.0173], ["Ce", "2a", 0, 0, 0], ["S", "4i", 0.1922, 0, 0.1869], ["S", "4i", 0.4887, 0, 0.231]], "relaxed_in": "r²SCAN+rVV10", "starting_structure": "a calculated one from the Alexandria database"}, "values": {"mean_charges_e": {"Rb": 0.81, "Ag": 0.31, "Ce": 1.94, "S": -1.04}, "charges_of_unlike_sites_e": {"S1": -0.99, "S2": -1.1}, "mean_basin_volumes_Å3": {"Rb": 27.1, "Ag": 19.1, "Ce": 18.5, "S": 29.2}}, "ground_state": {"method": "r²SCAN+rVV10", "program": "our DFT code", "energy_above_hull_meV_per_atom": 0, "magnetic_order": "none"}, "notes_on_the_results": {"notes": ["The remaining notes are on the crystal's structure and ground state.", "Its Ce comes out tetravalent, with no moment, which is doubtful in a compound without N, O, F or Cl: in our tests Ce was trivalent in all 30 such compounds that had a gap and a measured structure, though most of their formulas ask for that. So the real crystal, if it exists, may have moments on Ce, and then a narrower gap or none, whatever the method's usual error."]}, "run_times": {"this_property": ["Our DFT code, r²SCAN+rVV10 single point with Bader charges (9 atoms, 200 k-points): 10 s on 16 vCPUs (AMD EPYC)."]}}